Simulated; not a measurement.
{"formula": "Mg5Pd10Si16", "space_group": "F-43m", "property": "surface energy and work function", "of": {"face": "(1 1 1)", "terminations": ["3 Pd, with 3 Si at 0.43 Å beneath it as cut", "MgSi6, with Mg at 0.32 Å beneath it as cut"]}, "method": {"name": "r²SCAN on a slab", "program": "dft", "known_error": "In our r²SCAN tests, work functions were 0.2 eV too low on average and up to 0.7 (37 faces of 16 crystals), and five elements' mean surface energies within 21% of measurement; compounds' are untested."}, "notes": ["The surface stress is rough: in our test on one face of a metal, it went from 0.8 to 1.9 N/m with the mesh and the thickness.", "The cut breaks 10.2 Mg–Pd (2.77 to 3.32 Å), 8.8 Pd–Si (2.58 Å), 8.8 Si–Si (2.47 Å), 4.4 Mg–Si (3.19 Å) and 4.4 Pd–Pd (2.84 Å) bonds per nm², besides 4.4 Mg–Si (3.32 Å) contacts, for the two new faces together.", "The slab's two sides differ, so its energy and stress are their means, and any pair of numbers is in the order of the terminations.", "The slab is bare and stoichiometric. A learned potential (PET-OMat) chose its cut and starting positions, from which r²SCAN relaxed it, with its middle held. A reconstruction may have been missed, and no other thickness was tried."], "structure": {"cell": {"a": 12.579}, "sites": [["Mg", "4a", 0, 0, 0], ["Mg", "16e", 0.3464, 0.3464, 0.3464], ["Pd", "16e", 0.1271, 0.1271, 0.1271], ["Pd", "24f", 0.2637, 0, 0], ["Si", "16e", 0.5717, 0.5717, 0.5717], ["Si", "48h", 0.1838, 0.1838, 0.955]], "relaxed_in": "r²SCAN", "starting_structure": "a measured one from the Crystallography Open Database", "slab": {"atoms": 62, "thickness_A": 14.5, "surface_cell": {"a": 8.89, "b": 8.9, "gamma": 120.0}}}, "values": {"mean_surface_energy_J_per_m2": 1.1, "work_function_eV": [4.88, 3.96], "mean_tensile_surface_stress_averaged_over_directions_N_per_m": 1.1, "outer_atoms_move_out_from_slab_middle_A": [{"Pd": -0.19}, {"Si": 0.0, "Mg": -0.26}]}, "ground_state": {"method": "r²SCAN", "program": "dft", "energy_above_hull_meV_per_atom": 3, "magnetic_order": "none"}, "run_times": {"this_property": ["The learned potential PET-OMat, first guess at the structure, which DFT may not use (31 atoms): 7 s on 4 vCPUs (Intel Xeon).", "The learned potential PET-OMat, screening and relaxations of candidate slabs, 4 runs: from 49 s (at most 112 atoms, 1 face) to 4.6 min (at most 200 atoms, 4 faces) on 16 vCPUs, summing to 9.2 min.", "r²SCAN relaxation in a fixed cell, 5 runs (cell with vacuum): from 60 s (62 atoms, 25 k-points, 6 steps) to 4.8 min (93 atoms, 15 k-points, 6 steps) on 16 vCPUs, summing to 13 min.", "r²SCAN single point, 4 runs: from 3.3 min (62 atoms, 49 k-points, cell with vacuum) to 11 min (31 atoms, 539 k-points) on 4 vCPUs (Intel Xeon), summing to 27 min.", "r²SCAN single point, 4 runs (cell with vacuum): from 54 s (62 atoms, 49 k-points) to 4.3 min (93 atoms, 35 k-points) on 16 vCPUs (Intel Xeon), summing to 11 min.", "Together these used 11 vCPU-hours.", "These runs were for 5 cuts of its faces together."]}}